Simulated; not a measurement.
{"formula": "BaSrCaSeO6", "space_group": "F-43m", "property": "band gap under pressure", "method": {"name": "r²SCAN, from cells of slightly less and more volume with the shape and atoms relaxed, at 0 K", "program": "dft", "known_error": "In our tests of r²SCAN on nine mostly stiff crystals without moments, the gap's dE/d ln V was on average 1.0 eV from the measured one and its dE/dP 7 meV per GPa, though a soft crystal's error per GPa can be many times that."}, "notes": ["The remaining notes are on the crystal's structure and ground state.", "The gap in r²SCAN is typically 20 to 30% too narrow, by our tests."], "caution": "The crystal's structure or ground state is in some doubt; see the notes after the results.", "structure": {"cell": {"a": 8.111}, "sites": [["Ba", "4a", 0, 0, 0], ["Sr", "4b", 0.5, 0.5, 0.5], ["Ca", "4c", 0.25, 0.25, 0.25], ["Se", "4d", 0.75, 0.75, 0.75], ["O", "24g", 0.5273, 0.25, 0.25]], "relaxed_in": "r²SCAN", "starting_structure": "a calculated one from the Materials Project"}, "values": {"gap_slope_with_pressure_meV_per_GPa": 66.2, "gap_slope_with_log_volume_eV": -8.41, "least_direct_gap_slope_with_log_volume_eV": -8.41, "hydrostatic_bulk_modulus_GPa": 127}, "ground_state": {"method": "r²SCAN", "program": "dft", "energy_above_hull_meV_per_atom": 10, "band_gap_eV": 3.28, "magnetic_order": "none"}, "notes_on_the_results": {"notes": ["With 2% less and more volume (steps of 0.02 in ln V), and the shape and atoms relaxed, the pressure changes by +2.66 and −2.42 GPa, which is a bulk modulus of 127 GPa.", "The r²SCAN gap changes by +172 meV when squeezed and by −165 meV when stretched, so dE/d ln V is −8.41 eV and dE/dP is 66.2 meV per GPa.", "The gap stays direct, so the least direct gap has nearly the same slope.", "The remaining notes are on the crystal's structure and ground state.", "Learned potentials relaxed some other structures of this formula and put them higher, and DFT didn't calculate them, so one may still be lower."]}, "run_times": {"this_property": ["r²SCAN relaxation in a fixed cell, 3 runs (10 atoms, 7×7×7 k-mesh): from 13 s (1 step) to 20 s (3 steps) on 4 vCPUs (AMD EPYC), summing to 49 s.", "r²SCAN single point with band energies, 3 runs (10 atoms, 4×4×4 k-mesh, bands at 22 k-points): 9 to 10 s each on 4 vCPUs (AMD EPYC), summing to 28 s.", "Together these used 5.1 vCPU-minutes."]}}